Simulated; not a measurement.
{"formula": "CuP", "space_group": "Cmcm", "property": "Bader charges", "method": {"name": "r²SCAN, with Bader's analysis of the density", "program": "our DFT code", "known_error": "In our tests on over 100 crystals, our DFT code's and VASP's mean charges of an element differed by 0.01 e in the median, and by about 0.3 e at most, in perchlorates, where our DFT code's match a calculation with all the electrons."}, "notes": ["A Bader charge is not an oxidation state: in a salt it's usually smaller, and in an alloy it also counts how the atoms share the space.", "Our own script averages the atoms' charges, and gives any maximum of the density on a bond between two like atoms of a non-metal or metalloid to those atoms.", "Electrons between the atoms, as in an electride, count as an atom's unless the density has a maximum there."], "structure": {"cell": {"a": 3.842, "b": 9.456, "c": 3.237}, "sites": [["Cu", "4c", 0, 0.2052, 0.25], ["P", "4c", 0, 0.5812, 0.25]], "relaxed_in": "r²SCAN", "starting_structure": "a calculated one from the Alexandria database"}, "values": {"mean_charges_e": {"Cu": 0.26, "P": -0.26}, "mean_basin_volumes_Å3": {"Cu": 12.7, "P": 16.7}}, "ground_state": {"method": "r²SCAN", "program": "our DFT code", "energy_above_hull_meV_per_atom": 116, "magnetic_order": "none"}, "run_times": {"this_property": ["Our DFT code, r²SCAN single point with Bader charges (4 atoms, 3,672 k-points): 17 s on 4 vCPUs (AMD EPYC)."]}}